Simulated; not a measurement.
{"formula": "LiPaSnS4", "space_group": "Imma", "property": "orbital make-up of the electronic states", "method": {"name": "r²SCAN+rVV10, with Löwdin's projections of the states", "program": "our DFT code", "known_error": "In our tests on 61 crystals, our DFT code and VASP agreed within 0.05 eV on a centre and 1 point on a share nine times in ten, but another choice of orbitals often changes a share by 10 to 60% of itself, and typically moves a centre by 0.1 eV, or by 0.3 for an early metal's d and 0.7 for a metal's p."}, "notes": ["Our DFT code projects the states on free atoms' orbitals, made orthogonal by Löwdin's method, and our own script averages over energy, so counts and shares are approximate.", "A shell's centre is the mean energy of the middle 80% of its filled states, over all its element's atoms, and its marks are the means around their 10% and 90% points. Its count includes its share of the bonds, so a formally empty shell has one too.", "Energies are from the valence-band top, and states are counted down to −12 eV, or −17 for Pa 6d, Sn 5s, Sn 5p and S 3p. A shell may have gaps between its marks, so its centre is a mean and needn't be a level. Weight in a distant band can pull a mark far out, and the centre too.", "In reality the 5f states of Pa are much changed by spin–orbit coupling and by correlation, which are left out, so their figures are only a rough guide.", "The shares of the highest filled and the lowest empty state are means over any states that are degenerate with them. Those within 0.3 eV can differ, since a flatter band nearby can outweigh that state.", "The rest of the states lies in shells that aren't named, such as most elements' outer s, or in no orbital, as between the atoms. Most metals' empty p shells aren't projected on, so their neighbours' counts and shares take in part of that weight.", "The d shell of Pa is wide enough to take in part of the neighbours' states, so its weight in the filled states can be too high.", "These states are calculated without spin–orbit coupling, which would split Sn 5p.", "The remaining notes are on the crystal's structure and ground state.", "Few compounds of Pa have been made, so a missing competing phase is likelier than usual.", "With spin–orbit coupling a gap in r²SCAN+rVV10 is usually too narrow, so it needn't be nearer the real one than the gap without."], "caution": "The crystal's structure or ground state is in some doubt; see the notes after the results.", "structure": {"cell": {"a": 7.733, "b": 8.077, "c": 11.587}, "sites": [["Li", "4e", 0, 0.25, 0.6416], ["Pa", "4a", 0, 0, 0], ["Sn", "4c", 0.25, 0.25, 0.25], ["S", "8h", 0, 0.0027, 0.7775], ["S", "8i", 0.232, 0.25, 0.0049]], "relaxed_in": "r²SCAN+rVV10", "starting_structure": "a calculated one from the Alexandria database"}, "values": {"filled_shells": {"Pa 6d": {"electrons_per_atom": 2.7, "centre_eV": null, "lower_mark_eV": null, "upper_mark_eV": -1.6}, "Pa 5f": {"electrons_per_atom": 1.6, "centre_eV": -2.12, "lower_mark_eV": -3.5, "upper_mark_eV": -0.4}, "Sn 5s": {"electrons_per_atom": 1.9, "centre_eV": -4.88, "lower_mark_eV": -8.8, "upper_mark_eV": -0.3}, "Sn 5p": {"electrons_per_atom": 1.6, "centre_eV": null, "lower_mark_eV": null, "upper_mark_eV": -2.5}, "S 3p": {"electrons_per_atom": 4.5, "centre_eV": -2.92, "lower_mark_eV": -4.5, "upper_mark_eV": -1.7}}, "shares_within_0.3_eV_of_the_valence_band_top_percent": {"S 3p": 38, "Sn 5s": 29, "Pa 5f": 21, "Pa 6d": 8, "Sn 5p": 1, "the rest": 3}, "shares_within_0.3_eV_of_the_conduction_band_bottom_percent": {"Pa 5f": 93, "Pa 6d": 2, "S 3p": 2, "the rest": 2}, "shares_of_the_highest_filled_state_percent": {"S 3p": 35, "Pa 5f": 32, "Sn 5s": 28, "the rest": 5}, "shares_of_the_lowest_empty_state_percent": {"Pa 5f": 95, "Sn 5p": 2, "S 3p": 1, "the rest": 3}}, "ground_state": {"method": "r²SCAN+rVV10", "program": "our DFT code", "energy_above_hull_meV_per_atom": 67, "magnetic_order": "none"}, "notes_on_the_results": {"notes": ["Part of Pa 6d lies far down, among the s bands, which pull its lower mark down to −12.9 eV, and can pull its centre too, which comes out at −5.20 eV, so neither is given as a value.", "Part of Sn 5p lies far down, among the s bands, which pull its lower mark down to −12.5 eV, and can pull its centre too, which comes out at −4.85 eV, so neither is given as a value.", "The remaining notes are on the crystal's structure and ground state.", "At its size, the gap in r²SCAN+rVV10 is typically 20 to 40% too narrow, by our tests, and can be under half the real one."]}, "run_times": {"this_property": ["Our DFT code, r²SCAN+rVV10 single point with density of states (14 atoms, 6×6×6 k-mesh, 10×10×10 k-mesh for the density of states): 62 s on 16 vCPUs (Intel Xeon)."]}}